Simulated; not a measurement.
{"formula": "CuAgZn6", "space_group": "P4/mmm", "property": "orbital make-up of the electronic states", "method": {"name": "r²SCAN, with Löwdin's projections of the states", "program": "our DFT code", "known_error": "In our tests on 61 crystals, our DFT code and VASP agreed within 0.05 eV on a centre and 1 point on a share nine times in ten, but another choice of orbitals often changes a share by 10 to 60% of itself, and typically moves a centre by 0.1 eV, or by 0.3 for an early metal's d and 0.7 for a metal's p."}, "notes": ["Our DFT code projects the states on free atoms' orbitals, made orthogonal by Löwdin's method, and our own script averages over energy, so counts and shares are approximate.", "A shell's centre is the mean energy of the middle 80% of its filled states, over all its element's atoms, and its marks are the means around their 10% and 90% points. Its count includes its share of the bonds, so a formally empty shell has one too.", "In our tests against measurement (in arXiv:1505.05245 and arXiv:2007.11150), r²SCAN put the d states of Zn and Cd 1.6 to 3.2 eV too high.", "Energies are from the Fermi level, and states are counted down to −12 eV, or −17 for Zn 3d. A shell may have gaps between its marks, so its centre is a mean and needn't be a level. Weight in a distant band can pull a mark far out, and the centre too.", "Densities of states are of both spins, and are converged to about 5%, except beside narrow peaks and in dips. Those at the Fermi level are averaged over about 0.1 eV, so beside a steep edge they take in its tail."], "caution": "Some of these results are doubtful; see the notes after them.", "values": {"filled_shells": {"Cu 3d": {"electrons_per_atom": 9.8, "centre_eV": -3.8, "lower_mark_eV": -4.8, "upper_mark_eV": -2.9}, "Ag 4d": {"electrons_per_atom": 9.8, "centre_eV": -5.74, "lower_mark_eV": -7.3, "upper_mark_eV": -4.7}, "Zn 3d": {"electrons_per_atom": 10.0, "centre_eV": -8.15, "lower_mark_eV": -8.7, "upper_mark_eV": -7.5}}, "states_at_the_fermi_level_per_eV_per_atom": 0.19, "mean_states_per_eV_per_atom_in_ranges_from_the_fermi_level": {"−1.5 to 0 eV": 0.22, "−0.3 to 0 eV": 0.2, "0 to 0.3 eV": 0.2, "0 to 1.5 eV": 0.23}, "shares_at_the_fermi_level_percent": {"Cu 3d": 3, "Ag 4d": 2, "Zn 3d": 2, "the rest": 93}, "states_at_the_fermi_level_per_eV_per_atom_of_its_element": {"Cu 3d": 0.049, "Ag 4d": 0.026, "Zn 3d": 0.004}}, "structure": {"cell": {"a": 5.966, "c": 3.135}, "sites": [["Cu", "1a", 0, 0, 0], ["Ag", "1c", 0.5, 0.5, 0], ["Zn", "2f", 0, 0.5, 0], ["Zn", "4k", 0.2367, 0.2367, 0.5]], "relaxed_in": "r²SCAN", "starting_structure": "a calculated one from the Alexandria database"}, "ground_state": {"method": "r²SCAN", "program": "our DFT code", "energy_above_hull_meV_per_atom": 48, "magnetic_order": "none"}, "notes_on_the_results": {"notes": ["Within 1.5 eV of the Fermi level the density of states, per eV and atom and averaged over about 0.1 eV, is highest (0.36) at the upper end of that range. Within 1.5 eV of the Fermi level it is lowest (0.17) at +0.60 eV.", "The rest of the states lies in shells that aren't named, such as most elements' outer s, or in no orbital, as between the atoms. At the Fermi level it is so large that the named shells are a poor description. Most metals' empty p shells aren't projected on, so their neighbours' counts and shares take in part of that weight.", "The remaining notes are on the crystal's structure and ground state.", "Another structure of this formula, one from OQMD in space group Pmm2, lies 35 meV per atom below the crystal."]}, "run_times": {"this_property": ["Our DFT code, r²SCAN single point with density of states (8 atoms, 396 k-points, 2,541-point k-mesh for the density of states): 79 s on 4 vCPUs (Intel Xeon)."]}}